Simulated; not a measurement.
{"formula": "La4ZrN4", "space_group": "R-3m", "property": "optical response and colour of a metal", "method": {"name": "r²SCAN+rVV10", "program": "dft", "known_error": "In our tests on 21 metals, its reflectance near 633 nm missed the measured one by 4 percentage points in the median, but by 19 to 28 in copper, TiN and AuAl₂, and in an earlier test by 38 in VN."}, "notes": ["The spectrum is that of independent particles, without local fields or spin–orbit coupling. The free electrons' damping isn't calculated, but taken as 0.1 eV. The transitions between bands are smeared by 0.1 eV, and their lifetimes, which would smooth peaks and dips, are left out.", "A reflectance is a flat surface's at normal incidence, and the colour is that of its mirror reflection in daylight. They and ε are means over polarisations. The film is free-standing and has that mean ε, and the sunlight is AM1.5G. The sphere is far smaller than the wavelength, and a value for a range is a mean over photon energy. The dip is the lowest clear local minimum from 390 to 750 nm, and its place is only rough.", "Local fields would change ε most for light polarised perpendicular to its layers. r²SCAN+rVV10 misplaces the f levels of La, so the transitions from or to them are unreliable.", "The lowest plasmon is taken as the first energy at which ε₁ rises through zero with an ε₂ under 2, or under 5 if that zero is sharp. The strongest peak of energy loss can lie far higher. Over 8 eV ε₁ often grazes zero, so the plasmon can be many eV wide, and another zero could have counted. Its energy hasn't been tested against measurement."], "structure": {"cell": {"a": 3.525, "c": 47.141}, "sites": [["La", "6c", 0, 0, 0.2088], ["La", "6c", 0, 0, 0.3939], ["Zr", "3a", 0, 0, 0], ["N", "6c", 0, 0, 0.0962], ["N", "6c", 0, 0, 0.3083]], "relaxed_in": "r²SCAN+rVV10", "starting_structure": "a calculated one, made by putting other elements into a structure from the Materials Project or the Crystallography Open Database and relaxing it with the learned potential PET-OMat"}, "values": {"unscreened_plasma_energy_of_free_electrons_eV": 3.54, "least_unscreened_plasma_energy_over_polarisations_eV": 3.12, "polarisation_of_plasmon_and_onset": "across c", "lowest_plasmon_eV": 12.42, "interband_onset_eV": null, "reflectance_percent": {"450 nm": 24, "550 nm": 14, "633 nm": 33, "650 nm": 38}, "permittivity_at_633_nm": {"ε1": -0.85, "ε2": 3.4}, "dip_in_reflectance": {"wavelength_nm": 540, "reflectance_percent": 14}, "interband_ε2": {"0.5 eV": 64, "0.75 eV": 31, "1 eV": 19, "1.25 eV": 12, "1.5 eV": 5.5, "2 eV": 3.1, "3 eV": 6.3, "5 eV": 5.5}, "plasmonic_quality_−ε1/ε2_at_633_nm": 0.25, "colour_CIELAB": {"L*": 51, "a*": 24, "b*": -8, "C*": 25}, "sunlight_absorbed_by_an_opaque_piece_percent": 50, "daylight_through_a_10_nm_film_percent": 73, "width_of_hyperbolic_range_eV": 0.0, "absorption_of_a_small_sphere_in_water_um2_per_um3": {"400 to 700 nm": 20, "700 to 1350 nm": 15}, "mean_interband_ε2_from_800_to_2500_nm": 23}, "ground_state": {"method": "r²SCAN+rVV10", "program": "dft", "energy_above_hull_meV_per_atom": 57, "magnetic_order": "none"}, "notes_on_the_results": {"notes": ["The free electrons' plasma energy is 3.54 eV (3.7 across c and 3.1 along c). The plasmon is given for light polarised across c, where the crystal conducts best. That polarisation's ε₁ first rises through zero at 2.11 eV, but with an ε₂ of 2.8 that is too damped to count as a plasmon. With such a loss a zero counts only if its width is under a fifth of its energy, and this one's width is 0.50 eV. The lowest zero that is sharp, or has little loss, is the plasmon at 12.42 eV.", "Up to 8 eV, the mean ε₂ of the transitions between bands has local peaks of 7.5 at 3.6 eV and 6.9 at 5.6 eV. For light polarised across c, the ε₂ of the transitions between bands is already over 1 at 0.3 eV, the lowest energy that is looked at, so no onset is given. A clear window, in which it stays under 1 just above the plasmon, is looked for only where the plasmon lies under 5 eV.", "At 633 nm, by axis, ε is −1.7 + 3.4i across c and 0.88 + 3.2i along c. Depending on the polarisation, it reflects 40% across c and 20% along c, a contrast of 20 points.", "Between 0.5 and 5 eV, a small sphere of it in water absorbs with its most prominent peak at 1.88 eV, where its cross-section for each volume is 42 μm² per μm³ and ε is −2.7 + 3.8i for the polarisation that absorbs most. The sphere's plasmon needs ε₁ near −3.5 and a small ε₂.", "From 1.86 eV to 2.10 eV, ε₁ is negative for one polarisation and positive for another, and that is the widest of several such stretches. But to count as hyperbolic it has to be larger in size than ε₂ in both, and no such range is 0.05 eV wide. Within that stretch it comes nearest at 2.00 eV, where ε is −1.2 + 3.2i across c and 1.2 + 3.4i along c."]}, "run_times": {"this_property": ["r²SCAN+rVV10 single point with independent-particle optics (9 atoms, 400 k-points, 142 bands, k·p interpolation between the k-points): 88 s on 4 vCPUs (AMD EPYC)."]}}